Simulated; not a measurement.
{"formula": "La2GeN", "space_group": "Cmcm", "property": "Bader charges", "method": {"name": "r²SCAN, with Bader's analysis of the density", "program": "our DFT code", "known_error": "In our tests on over 100 crystals, our DFT code's and VASP's mean charges of an element differed by 0.01 e in the median, and by about 0.3 e at most, in perchlorates, where our DFT code's match a calculation with all the electrons."}, "notes": ["Sites are numbered by element in the order of the structure's list, and are given only where an element's atoms differ by 0.05 e or more.", "A Bader charge is not an oxidation state: in a salt it's usually smaller, and in an alloy it also counts how the atoms share the space.", "Our own script averages the atoms' charges, and gives any maximum of the density on a bond between two like atoms of a non-metal or metalloid to those atoms.", "Electrons between the atoms, as in an electride, count as an atom's unless the density has a maximum there."], "structure": {"cell": {"a": 4.206, "b": 21.875, "c": 3.976}, "sites": [["La", "4c", 0, 0.0835, 0.25], ["La", "4c", 0, 0.3029, 0.25], ["Ge", "4c", 0, 0.4631, 0.25], ["N", "4c", 0, 0.1955, 0.25]], "relaxed_in": "r²SCAN", "starting_structure": "a calculated one from the Alexandria database"}, "values": {"mean_charges_e": {"La": 1.46, "Ge": -1.1, "N": -1.83}, "charges_of_unlike_sites_e": {"La1": 1.34, "La2": 1.58}, "mean_basin_volumes_Å3": {"La": 23.6, "Ge": 25.7, "N": 18.6}}, "ground_state": {"method": "r²SCAN", "program": "our DFT code", "energy_above_hull_meV_per_atom": 101, "magnetic_order": "none"}, "run_times": {"this_property": ["Our DFT code, r²SCAN single point with Bader charges (8 atoms, 528 k-points): 47 s on 4 vCPUs (Intel Xeon)."]}}